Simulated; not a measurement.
{"formula": "Ca2Pd3AuGa4", "space_group": "P-4m2", "property": "Bader charges", "method": {"name": "r²SCAN, with Bader's analysis of the density", "program": "our DFT code", "known_error": "In our tests on over 100 crystals, our DFT code's and VASP's mean charges of an element differed by 0.01 e in the median, and by about 0.3 e at most, in perchlorates, where our DFT code's match a calculation with all the electrons."}, "notes": ["Sites are numbered by element in the order of the structure's list, and are given only where an element's atoms differ by 0.05 e or more.", "A Bader charge is not an oxidation state: in a salt it's usually smaller, and in an alloy it also counts how the atoms share the space.", "Our own script averages the atoms' charges, and gives any maximum of the density on a bond between two like atoms of a non-metal or metalloid to those atoms.", "Electrons between the atoms, as in an electride, count as an atom's unless the density has a maximum there.", "The values leave out spin–orbit coupling."], "structure": {"cell": {"a": 4.324, "c": 10.275}, "sites": [["Ca", "2g", 0, 0.5, 0.2506], ["Pd", "1a", 0, 0, 0], ["Pd", "2g", 0, 0.5, 0.6287], ["Au", "1b", 0.5, 0.5, 0], ["Ga", "1c", 0.5, 0.5, 0.5], ["Ga", "1d", 0, 0, 0.5], ["Ga", "2g", 0, 0.5, 0.8679]], "relaxed_in": "r²SCAN", "starting_structure": "a calculated one from the Alexandria database"}, "values": {"mean_charges_e": {"Ca": 1.45, "Pd": -0.97, "Au": -0.96, "Ga": 0.24}, "charges_of_unlike_sites_e": {"Pd1": -0.67, "Pd2": -1.12}, "mean_basin_volumes_Å3": {"Ca": 14.2, "Pd": 23.7, "Au": 24.9, "Ga": 17.0}}, "ground_state": {"method": "r²SCAN", "program": "our DFT code", "energy_above_hull_meV_per_atom": 45, "magnetic_order": "none"}, "run_times": {"this_property": ["Our DFT code, r²SCAN single point with Bader charges (10 atoms, 486 k-points): 44 s on 4 vCPUs (AMD EPYC)."]}}